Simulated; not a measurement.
{"step": "Rh(EtCp)(cod)* + O* → Rh(cyclo[C(CHCH3)CHCHCHCH])(cod)* + OH*", "abbreviations": {"EtCp": "ethylcyclopentadienyl, C7H9", "cod": "1,5-cyclooctadiene, C8H12"}, "face": "Rh(100)", "about": "Part of a network of reactions for the thermal atomic layer deposition of Rh on itself. The slab was cut from the crystal at rev-vdW-DF2's lattice (a = 3.811 Å), and is 7.6 Å thick, with its lowest 60% of atoms held. In rev-vdW-DF2 its surface energy is 14% above that of the lowest face that was tried, (111). In rev-vdW-DF2's tests of this slab with Cl, CO and an adatom, a finer k-mesh than the energies' moved an energy of adsorption by up to 0.01 eV (0.6%), a wider cell (where the site was the same) by 0.007 eV (0.4%), and more held layers by 0.02 eV (1.1%), where the percentages are of those energies' mean size.", "method": "Plane-wave PAW DFT in our DFT code. rev-vdW-DF2 made the structures and vibrations, from starts that learned potentials proposed, and r²SCAN+rVV10, optB88-vdW and RPBE are single points on those structures. optB88-vdW is close kin to rev-vdW-DF2, so their agreement shows little, and RPBE has no dispersion, so it binds large fragments too weakly. A star marks what is adsorbed. Each fragment is alone in its cell on a clean face, where a film that grows is crowded and rough. Energies are electronic, with no zero-point energy unless they say so. The slab is Rh125, with its lowest 75 atoms held, in a cell of 1.82 nm² by 27.5 Å, with a dipole correction. Its k-mesh is 2×2 shifted for structures and 3×3 shifted for energies, which are extrapolated from a Gaussian smearing of 0.2 eV. Each energy had a search for lower electronic states. rev-vdW-DF2's also tested for a magnet, and the other methods have spin only where it found one. Wavenumbers are with the slab held still, so by the reduced mass the stretch of a bond to one of its atoms is too low, by up to about half where that atom is much the lighter. Reactants and products are each at their lowest found, and apart, from runs that aren't among those timed here. For a metal complex that any cycle doses, a whole silane, H2, O2, O3 and N2O, that is only among the forms in which it lands from the gas. Atoms count as bonded within 1.22 times the sum of their covalent radii plus 0.1 Å, and hollows of different stacking aren't told apart.", "search": "The learned potential PET-MAD began 18 scans and 40 guesses with the bonds half made, and refined the lowest, which it also tried at 24 other places. Another learned potential climbed from 32 copies of the lowest tops. DFT tried 2 of the lowest paths, and a lower one may exist. Moves between sites and conformers are taken to be faster than the step. One calculator jumped between all these structures, which is the likely cause of any warning on its trajectory's energy.", "known_errors": ["Against 15 barriers of small molecules on Ru, Rh, Ir and NiAl, derived from measurements (three are those of functionals that match molecular beams, one of them RPBE), the mean absolute error was 0.41 eV (46% of the mean size) in rev-vdW-DF2, 0.50 (55%) in r²SCAN+rVV10, 0.35 (39%) in optB88-vdW and 0.16 (18%) in RPBE. On average rev-vdW-DF2 put the 7 from the gas 0.56 eV (77%) too low, the 5 splittings on the surface 0.29 eV (31%) too low and the 3 recombinations 0.28 eV (22%) too high. In rev-vdW-DF2, 29 differences between them of over 0.2 eV (0.87 on average) were 58% off, and 86% had the right sign. So rev-vdW-DF2 missed our pass mark (0.2 eV and 25%, with differences under 50% off and 85% right in sign). RPBE met it. Trends between faces are barely tested. No measured case had a halogen, a precursor or a large ligand, or was on Mo or a silicide.", "In all 26 whole reactions that were checked against tabulated enthalpies (of metal halides, carbonyls and RuO₄), all four methods put the way from the gaseous precursor to the film too far uphill, by a mean 1.6 to 1.9 eV a molecule (47% to 57% of the mean size). Their spread doesn't show this error, and how it's shared among the steps is unknown.", "A random 162 steps were searched again on PET-MAD alone, about three times as hard and from another seed. In rev-vdW-DF2 its top was over 0.1 eV lower (about 14% of a typical barrier) in 24, and that much higher in 11. Only 10 of the lower ones were converged saddles that lead to the products, and those were at most 0.5 eV lower.", "As a test of the program alone, VASP made r²SCAN+rVV10 single points on the same structures for 1099 steps of smaller fragments without spin. Its barriers differed from our DFT code's by a mean 0.004 eV (0.6% of their mean size), and by at most 0.03."], "outcome": "The top is a saddle that was converged on DFT's forces, with a negative curvature along its mode. DFT relaxations from its two sides gave the structures before and after it. Those could stop at 0.05 eV/Å, so either may be a shelf and no true minimum.", "top_above_the_reactants_eV": {"rev-vdW-DF2": 0.75, "r²SCAN+rVV10": 0.78, "optB88-vdW": 0.84, "RPBE": 0.87, "range": "0.12 eV, 15% of their mean size (0.09 eV without RPBE)"}, "reaction_energy_eV": {"rev-vdW-DF2": -2.08, "r²SCAN+rVV10": -2.35, "optB88-vdW": -1.95, "RPBE": -0.68, "range": "1.67 eV, 95% of their mean size (0.40 eV without RPBE)", "signs": "agree"}, "rates": {"about": "By transition-state theory, at kT/h over the highest in free energy of the top and the two sides, with no tunnelling, diffusion or count of equivalent paths. Where two fragments meet, a constant is per site, and is to be multiplied by both coverages. The adsorbate's atoms vibrate harmonically on a rigid slab, with imaginary modes and those under 50 cm⁻¹ raised to that, which understates the entropy of what is loosely bound.", "°C": [200, 300, 400], "forward": {"rev-vdW-DF2_zero_point_change_to_the_top_eV": -0.11, "rev-vdW-DF2_prefactor_over_the_top_at_300_°C_per_s": "8.8e+11", "log10_rate_constant_per_s": {"rev-vdW-DF2": [5.0, 6.3, 7.1], "r²SCAN+rVV10": [4.7, 6.0, 6.9], "optB88-vdW": [4.1, 5.5, 6.4], "RPBE": [3.8, 5.2, 6.2], "range": [1.2, 1.1, 0.9], "range_without_RPBE": [0.9, 0.8, 0.7]}}, "backward": {"rev-vdW-DF2_zero_point_change_to_the_top_eV": -0.03, "rev-vdW-DF2_prefactor_over_the_top_at_300_°C_per_s": "3.4e+13", "log10_rate_constant_per_s": {"rev-vdW-DF2": [-16.3, -11.1, -7.4], "r²SCAN+rVV10": [-19.6, -13.8, -9.7], "optB88-vdW": [-15.9, -10.8, -7.1], "RPBE": [-2.6, 0.2, 2.3], "range": [17.0, 14.0, 12.0], "range_without_RPBE": [3.7, 3.0, 2.6]}}}, "in_rev-vdW-DF2": {"apart": {"Rh(EtCp)(cod)*": "C to 1 Rh (×4)", "O*": "O to 4 Rh", "Rh(cyclo[C(CHCH3)CHCHCHCH])(cod)*": "Rh to 4 Rh; C to 1 Rh (×6); H to 1 Rh", "OH*": "O to 2 Rh"}, "along_the_path": {"before": {"eV_against_the_top_on_the_structures_mesh": -0.54, "parting_C6–H8_Å": 1.11, "forming_H8–O38_Å": 2.33, "bonded": "C to 1 Rh (×5); O to 2 Rh"}, "top": {"eV_against_the_top_on_the_structures_mesh": 0.0, "parting_C6–H8_Å": 1.44, "forming_H8–O38_Å": 1.4, "bonded": "C to 1 Rh (×6); H to 1 Rh; O to 2 Rh"}, "after": {"eV_against_the_top_on_the_structures_mesh": -0.85, "parting_C6–H8_Å": 2.4, "forming_H8–O38_Å": 0.98, "bonded": "C to 1 Rh (×6); O to 2 Rh"}}, "at_the_top": {"bonds_to_the_slab_Å": {"C6–Rh(s)": [2.29], "H8–Rh(s)": [1.97], "C9–Rh(s)": [2.17], "C10–Rh(s)": [2.16], "C12–Rh(s)": [2.29], "C14–Rh(s)": [2.24], "C16–Rh(s)": [2.23], "O38–Rh(s)": [1.94, 1.99]}, "own_bonds_Å": {"C2–C6": 1.53, "C6–C9": 1.46, "C9–C10": 1.49, "Rh1–C12": 2.27, "C10–C12": 1.48, "Rh1–C14": 2.27, "C12–C14": 1.47, "Rh1–C16": 2.31, "C9–C16": 1.49, "C14–C16": 1.47, "Rh1–C18": 2.13, "Rh1–C20": 2.11, "C18–C20": 1.42, "C20–C22": 1.51, "C22–C25": 1.54, "Rh1–C28": 2.12, "C25–C28": 1.52, "Rh1–C30": 2.12, "C28–C30": 1.42, "C30–C32": 1.51, "C18–C35": 1.52, "C32–C35": 1.54}, "bader_charge_e": -0.53, "bader_charges_e": {"Rh1": 0.47, "C2": 0.03, "C6": -0.12, "C9": -0.1, "C10": -0.12, "C12": -0.18, "C14": -0.15, "C16": -0.2, "C18": -0.08, "C20": -0.06, "C22": 0.06, "C25": 0.05, "C28": -0.07, "C30": -0.08, "C32": 0.06, "C35": 0.05, "O38": -0.83}, "work_function_eV": {"clean": 5.37, "with_it": 4.0}, "d_band_centre_of_the_bonded_atoms_when_clean_eV": -1.69, "largest_move_of_a_slab_atom_Å": 0.23, "wavenumbers_cm-1": "1417i 28 34 46 64 73 81 89 128 154 168 177 200 226 244 251 256 261 302 323 332 344 379 379 391 405 446 457 473 488 503 529 554 561 590 672 675 685 734 752 763 772 782 807 811 820 828 843 856 858 877 906 926 935 944 961 963 965 981 990 992 1017 1050 1059 1071 1118 1142 1157 1164 1168 1198 1205 1212 1220 1221 1261 1266 1281 1286 1313 1314 1318 1347 1350 1352 1371 1418 1424 1427 1440 1441 1449 1452 1467 2900 2901 2926 2950 2957 2963 2964 2971 2987 2990 2993 3001 3006 3020 3023 3028 3033 3045 3076 3089", "structure_Å": "Rh1 0.00 0.00 4.16; C2 1.33 -3.40 3.37; H3 0.91 -2.96 4.29; H4 2.13 -4.10 3.64; H5 0.54 -3.97 2.86; C6 1.87 -2.27 2.49; H7 2.80 -1.83 2.87; H8 2.49 -3.19 1.56; C9 0.89 -1.24 2.11; C10 -0.58 -1.43 2.10; H11 -1.03 -2.29 2.62; C12 -1.18 -0.09 2.23; H13 -2.24 0.10 2.43; C14 -0.13 0.93 2.10; H15 -0.24 2.00 2.31; C16 1.16 0.22 2.17; H17 2.11 0.66 2.49; C18 -1.36 -0.51 5.72; H19 -2.07 -1.23 5.30; C20 -1.53 0.84 5.34; H21 -2.38 1.08 4.69; C22 -0.99 2.03 6.11; H23 -1.07 2.91 5.45; H24 -1.63 2.25 6.98; C25 0.48 1.85 6.54; H26 0.95 2.84 6.62; H27 0.54 1.40 7.54; C28 1.26 1.00 5.55; H29 2.02 1.54 4.96; C30 1.42 -0.40 5.68; H31 2.30 -0.85 5.20; C32 0.82 -1.23 6.80; H33 0.96 -2.29 6.54; H34 1.39 -1.08 7.74; C35 -0.68 -0.95 7.01; H36 -0.82 -0.17 7.78; H37 -1.17 -1.85 7.39; O38 3.01 -4.47 1.42; Rh(s) 1.66 -2.00 0.23; Rh(s) -1.05 -2.01 0.07; Rh(s) -1.09 0.72 0.09; Rh(s) 1.68 0.70 0.05; Rh(s) 4.41 -4.69 0.09; Rh(s) 1.59 -4.76 0.06"}}, "notes": ["Rh(EtCp)(cod)* is taken as it lands from the gas, with no full bond from its Rh to the slab. A form with one may be much lower, and may be the one in which it lands on another face.", "Whatever has over nine atoms other than H is in a wider cell than the rest. Each energy is taken against its own cell's clean slab."], "doubts": ["Some of these results are doubtful; see the notes after them."], "notes_on_the_results": {"doubts": ["Rh(cyclo[C(CHCH3)CHCHCHCH])(cod)* has a ring that lies on the slab, and holds its Rh by only one carbon, so it's well on the way to splitting."]}, "run_times": ["a search for a fragment's poses with the learned potential PET-MAD (162 atoms): 2,110 s on 16 vCPUs (AMD EPYC).", "a search for a step's saddles with the learned potential PET-MAD (163 atoms): 4,888 s on 16 vCPUs (Intel Xeon).", "rev-vdW-DF2 search for a saddle and its ends in our DFT code, with the learned potential PET-MAD choosing the steps (163 atoms): 4,421 s on 16 vCPUs (Intel Xeon).", "rev-vdW-DF2 relaxation of a slab in our DFT code (125 atoms): 209 s on 16 vCPUs (Intel Xeon).", "a run of our DFT code that needed more memory, 2 runs (125 to 163 atoms): 233 to 1,071 s each on 16 vCPUs (AMD EPYC, Intel Xeon).", "rev-vdW-DF2 single point on a slab in our DFT code, with a search for lower electronic states, 2 runs (125 to 163 atoms): 450 to 957 s each on 32 vCPUs (AMD EPYC, Intel Xeon).", "r²SCAN+rVV10 single point on a slab in our DFT code, with a search for lower electronic states, 2 runs (125 to 163 atoms): 551 to 982 s each on 16 vCPUs (Intel Xeon).", "optB88-vdW single point on a slab in our DFT code, with a search for lower electronic states, 2 runs (125 to 163 atoms): 224 to 391 s each on 16 vCPUs (AMD EPYC, Intel Xeon).", "RPBE single point on a slab in our DFT code, with a search for lower electronic states, 2 runs (125 to 163 atoms): 101 to 150 s each on 16 vCPUs (AMD EPYC).", "rev-vdW-DF2 single point on a slab in our DFT code, with a search for lower electronic states (125 atoms): 273 s on 16 vCPUs (Intel Xeon).", "searches for saddles and their ends with a learned potential, and not DFT (163 atoms): 26 s on one shared H100.", "rev-vdW-DF2 force constants of an adsorbate by finite differences in our DFT code, 7 runs (163 atoms): 1,315 to 3,819 s each on 16 vCPUs (AMD EPYC, Intel Xeon)."]}